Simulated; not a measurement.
{"formula": "CrW3(PO4)6", "space_group": "P1", "property": "refractive index and optical absorption", "method": {"name": "r²SCAN+U by independent particles, moved to HSE06's gap, without excitons, local fields, phonons or spin–orbit coupling", "program": "dft", "known_error": "We have no test on magnets, and in our tests on 54 other crystals with direct gaps over 1.2 eV, it missed the refractive index measured below the gap by 3% on average."}, "notes": ["Those differ slightly, which adds to the error of any difference between the runs, and can by itself fail a check.", "In a magnet one shift for all transitions is crude, and those within an ion's own shell, which colour many such crystals, are missing. If p, d or f levels of W form a band edge, spin–orbit coupling mixes them, which can brighten a weak or forbidden transition, though not one that parity forbids, and can shrink the spread between polarisations.", "Spin–orbit coupling, which is left out, may change the gap and this spectrum.", "The onsets share the error of HSE06's gap. In our tests on 44 magnetic insulators of 3d metals, HSE06 missed the measured gap, mostly an edge of absorption, by 0.7 eV on average, and was usually too wide.", "Coordinates of k are in the reciprocal axes of the conventional cell.", "The remaining notes are on the crystal's structure and ground state.", "The gap in r²SCAN+U may be too narrow, but a U on Mo or W can also open a gap in a crystal that is really a metal.", "The magnetic orders were compared without spin–orbit coupling, which is strong on W, and can change which is lowest.", "r²SCAN+U can choose the wrong magnetic order, or give one to a crystal that really has none.", "With a U, an order of the d orbitals can distort a crystal far more than it really does."], "caution": "Some of these results are doubtful; see the notes after them.", "values": {"refractive_index_at_long_wavelengths": 1.89, "electronic_permittivity": 3.58, "refractive_index_at_589_nm": 1.85, "refractive_index_at_589_nm_by_polarisation": {"at 56° from a": 1.81, "at 41° from a": 1.84, "at 29° from b": 1.89}, "birefringence_at_long_wavelengths": 0.049, "birefringence_at_589_nm": 0.079, "abbe_number": null, "onset_of_direct_absorption_at_1_per_μm_eV": 1.65, "onset_above_band_gap_eV": 0.15, "onset_of_direct_absorption_at_10_per_μm_eV": 3.92, "direct_absorption_at_589_nm_per_μm": 3.9, "efficiency_of_an_ideal_solar_cell_0.5_μm_thick_by_direct_absorption_percent": 21.3}, "structure": {"cell": {"a": 8.52, "b": 8.533, "c": 8.801, "alpha": 118.65, "beta": 90.06, "gamma": 119.77}, "sites": [["Cr", "1a", 0, 0, 0], ["W", "1a", 0.2103, 0.4232, 0.6429], ["W", "1a", 0.5, 0.9943, 0.4913], ["W", "1a", 0.7097, 0.4153, 0.1318], ["P", "1a", 0.1105, 0.4858, 0.3058], ["P", "1a", 0.3132, 0.2016, 0.8145], ["P", "1a", 0.3817, 0.2027, 0.3092], ["P", "1a", 0.6095, 0.9272, 0.8234], ["P", "1a", 0.8245, 0.9279, 0.3133], ["P", "1a", 0.8854, 0.4957, 0.8136], ["O", "1a", 0.0776, 0.5221, 0.7887], ["O", "1a", 0.1158, 0.3121, 0.1468], ["O", "1a", 0.139, 0.4957, 0.482], ["O", "1a", 0.1559, 0.0403, 0.8404], ["O", "1a", 0.2063, 0.0401, 0.148], ["O", "1a", 0.2618, 0.7043, 0.3382], ["O", "1a", 0.2823, 0.3613, 0.8091], ["O", "1a", 0.3454, 0.3297, 0.486], ["O", "1a", 0.3513, 0.0865, 0.6384], ["O", "1a", 0.4457, 0.0781, 0.3436], ["O", "1a", 0.4509, 0.7095, 0.7894], ["O", "1a", 0.5037, 0.3524, 0.9763], ["O", "1a", 0.5515, 0.3752, 0.2939], ["O", "1a", 0.5572, 0.9273, 0.6521], ["O", "1a", 0.5962, 0.0983, 0.9869], ["O", "1a", 0.6295, 0.8829, 0.3362], ["O", "1a", 0.7349, 0.2897, 0.6324], ["O", "1a", 0.7999, 0.9624, 0.845], ["O", "1a", 0.82, 0.7292, 0.2729], ["O", "1a", 0.8491, 0.9675, 0.1635], ["O", "1a", 0.8594, 0.4508, 0.9636], ["O", "1a", 0.8855, 0.6847, 0.8494], ["O", "1a", 0.9148, 0.4582, 0.2689], ["O", "1a", 0.9809, 0.1212, 0.4985]], "relaxed_in": "r²SCAN+U (U = 1 eV on Cr and 3 eV on W)", "starting_structure": "a calculated one from the Materials Project"}, "ground_state": {"method": "r²SCAN+U", "program": "dft", "energy_above_hull_meV_per_atom": 4, "magnetic_order": "ferrimagnetic", "kind_of_order_is_decided_in_this_method": false}, "notes_on_the_results": {"notes": ["Every transition is moved up by 0.01 eV, which makes the least direct gap 1.55 eV, as in HSE06. The band gap in HSE06 is 1.49 eV, and without phonons nothing is absorbed between the two.", "The transition across r²SCAN+U's least direct gap, at the zone-boundary point k = (0, 0.5, 0), is weak: its Kane energy 2|p|²/m is 0.02 eV, as a mean over polarisations. The first transition at that point whose mean Kane energy is 1 eV or more lies 2.79 eV higher.", "Some polarisation reaches 1 per μm at 1.61 eV, and at 1.75 eV all of them do, a spread of 0.14 eV. The first polarisation lies at 17° from c and the last at 25° from b, 89° apart.", "Up to 9 eV, the mean ε₂, smoothed, has peaks of 0.84 at 1.9 eV and 2.7 at 4.6 eV.", "Light of 589 nm lies above the direct gap, so the index there is the real part of a complex one, which we haven't tested and which can change fast with the wavelength. The mean index doesn't rise from 656 nm to 486, where it is 2.03 and 1.87, so it has no Abbe number.", "Sunlight (AM1.5G) offers 29.2 mA/cm² above the band gap of 1.49 eV, of which a film 500 nm thick on a mirror, with no reflection at its front, absorbs 19.5 by direct transitions. With only the radiative loss of a perfect absorber with that gap, a film's efficiency would be 21.3%.", "HSE06 can hold up moments and open a false gap in a compound of a 4d or 5d metal that is really a metal, as many ruthenates and molybdates are.", "The remaining notes are on the crystal's structure and ground state.", "The crystal's relaxation began in space group R3 with 34 atoms in the primitive cell, and didn't keep that symmetry.", "The magnetic order is undecided, since the lowest states are too close to rank with confidence."]}, "run_times": {"this_property": ["HSE06 single point with band energies (34 atoms, 3×3×3 k-mesh, bands at 7 k-points, spin-polarised): 2.5 min on 32 vCPUs (Intel Xeon).", "PBEsol+U single point, 2 runs (34 atoms, 8 k-points, spin-polarised): 26 to 28 s each on 4 vCPUs (Intel Xeon 6975P-C).", "PBEsol+U search for the lowest filling of the orbitals (34 atoms, 8 k-points, spin-polarised, light settings): 34 s on 16 vCPUs (AMD EPYC).", "HSE06 single point with band energies (34 atoms, 3×3×3 k-mesh, bands at 7 k-points, spin-polarised): 6.0 min on 32 vCPUs (AMD EPYC).", "r²SCAN+U single point with independent-particle optics, 2 runs (34 atoms, 108 k-points, spin-polarised): 5.3 min (1 k-point for the optics, 68 empty bands) and 44 min (120 empty bands) on 16 vCPUs (AMD EPYC).", "Together these used 18 vCPU-hours."]}}